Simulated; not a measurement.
{"formula": "Rb2GeCl2F4", "space_group": "C2/m", "property": "effective masses", "method": {"name": "r²SCAN without spin–orbit coupling or phonons, as the bare bands' conductivity masses, averaged over each edge's carriers at 300 K", "program": "The DFT code and BoltzTraP2 26.3.1", "known_error": "We have no test on bands as narrow as its holes', whose masses depend strongly on the functional, and whose real carriers often hop as small polarons, while in our tests the electrons' masses of 12 semiconductors were 8% off HSE06's."}, "notes": ["A carrier's mass is the harmonic mean over directions.", "The distance to the next band is the least at one k-point, among the states within 0.1 eV of the edge.", "Values are capped at 50 mₑ. A heavier mass is only rough, and the interpolation's noise can make it far too light.", "Coordinates of k are in the reciprocal axes of the conventional cell.", "The remaining notes are on the crystal's structure and ground state.", "The gap of a halide in r²SCAN is typically 25 to 35% too narrow, by our tests."], "structure": {"cell": {"a": 11.847, "b": 6.133, "c": 5.125, "beta": 93}, "sites": [["Rb", "4i", 0.3603, 0, 0.3488], ["Ge", "2a", 0, 0, 0], ["Cl", "4i", 0.1783, 0, 0.8326], ["F", "8j", 0.0461, 0.2106, 0.2262]], "relaxed_in": "r²SCAN", "starting_structure": "a calculated one from the Alexandria database"}, "values": {"electron_mass_mₑ": 0.78, "electron_masses_by_direction_mₑ": {"at 16° from a": 0.58, "along b": 0.93, "at 16° from the normal to the ab plane": 0.95}, "electron_density_of_states_mass_mₑ": 0.77, "effective_density_of_conduction_states_at_300_K_per_cm3": 1.7e+19, "conduction_bottom_at": "Γ", "distance_to_the_next_conduction_band_eV": 2.58, "hole_mass_mₑ": 7.1, "hole_masses_by_direction_mₑ": {"along b": 3.7, "along a": 7.0, "normal to the ab plane": "over 50"}, "hole_density_of_states_mass_mₑ": 9.0, "effective_density_of_valence_states_at_300_K_per_cm3": 6.7e+20, "valence_top_at": "zone-boundary point k = (1, 0, 0)", "distance_to_the_next_valence_band_eV": 0.0}, "ground_state": {"method": "r²SCAN", "program": "dft", "energy_above_hull_meV_per_atom": 54, "magnetic_order": "none"}, "notes_on_the_results": {"notes": ["Holes, whose edge lies at the zone-boundary point k = (1, 0, 0): 3.68 mₑ along b, 6.98 along a and 100 normal to the ab plane, with a harmonic mean of 7.07. Their density-of-states mass, with all bands and valleys, is 8.97 mₑ. At the edge's own wavevector, the next band lies 0.13 eV lower. Among the states within 0.1 eV of the edge, that vertical distance falls to zero."]}, "run_times": {"this_property": ["r²SCAN single point with band energies (9 atoms, 48 k-points, bands at 85 k-points): 13 s on 4 vCPUs (Intel Xeon).", "r²SCAN single point with band energies, 4 runs (9 atoms, 48 k-points): from 8 s to 17 s (both of those: bands at 320 k-points) on 16 vCPUs (Intel Xeon), summing to 49 s.", "BoltzTraP2, band interpolation and Boltzmann transport (9 atoms, 5 bands, 531 irreducible k-points): 9 s on 4 vCPUs (AMD EPYC).", "Together these used 15 vCPU-minutes."]}}